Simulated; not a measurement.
{"formula": "Bi14O16(SeO4)5", "space_group": "C2", "property": "point defect", "of": {"defect": "Pb on Bi's site", "site": ["Bi", "4c", 0.2441, 0, 0.8178]}, "method": {"name": "HSE06 supercell at one k-point, with the atoms held where r²SCAN left them after a search in PBEsol, and corrected for its size", "program": "VASP 6.6.1, with our DFT code for the band gap and the permittivities, and pydefect 0.10.1 for the correction", "known_error": "Only two deep acceptors' levels were checked, which were 0.06 and 0.13 eV deeper than measured."}, "notes": ["Spin–orbit coupling is left out, and could move a level in the 6p shell of Pb by half an eV or more, though hardly one in its 6s shell.", "Each charge's spin was chosen at a k-point that splits degenerate levels, and in PBEsol unless another came close there, so a higher one may be the true one. Only the nearest neighbours are listed, so longer bonds may be left out.", "In such a compound of Bi, HSE06's gap may be too wide as well as too narrow, and the levels' depths err with it.", "The remaining notes are on the crystal's structure and ground state.", "With spin–orbit coupling a gap in r²SCAN is usually too narrow, so it needn't be nearer the real one than the gap without."], "caution": "Some of these results are doubtful; see the notes after them.", "values": {"host_band_gap_eV": 3.86, "stable_charges": [3, 2, -1], "further_charges_may_be_stable": true, "transition_levels": [{"charges": "+3/+2", "above_valence_band_eV": 0.36, "below_conduction_band_eV": 3.5}, {"charges": "+2/-1", "above_valence_band_eV": 1.06, "below_conduction_band_eV": 2.8}]}, "structure": {"cell": {"a": 35.095, "b": 5.72, "c": 8.316, "beta": 101.44}, "sites": [["Bi", "4c", 0.0262, 0.0028, 0.3217], ["Bi", "4c", 0.0513, 0.499, 0.6129], ["Bi", "4c", 0.1021, 0.4945, 0.2621], ["Bi", "4c", 0.1314, 0.9895, 0.5538], ["Bi", "4c", 0.1788, 0.0031, 0.2172], ["Bi", "4c", 0.2107, 0.5707, 0.5323], ["Bi", "4c", 0.2441, 0, 0.8178], ["Se", "2a", 0, 0.4949, 0], ["Se", "4c", 0.0796, 0.0038, 0.938], ["Se", "4c", 0.1682, 0.5238, 0.893], ["O", "2b", 0, 0.2317, 0.5], ["O", "2b", 0, 0.7249, 0.5], ["O", "4c", 0.0132, 0.3366, 0.8538], ["O", "4c", 0.0356, 0.6575, 0.1016], ["O", "4c", 0.0443, 0.8658, 0.8116], ["O", "4c", 0.0669, 0.1319, 0.0991], ["O", "4c", 0.0732, 0.2731, 0.4307], ["O", "4c", 0.0778, 0.7592, 0.4444], ["O", "4c", 0.0967, 0.1939, 0.823], ["O", "4c", 0.1139, 0.8183, 0.0203], ["O", "4c", 0.1344, 0.5819, 0.7304], ["O", "4c", 0.1479, 0.2227, 0.3695], ["O", "4c", 0.1519, 0.7395, 0.3828], ["O", "4c", 0.1575, 0.4089, 0.0602], ["O", "4c", 0.1938, 0.7643, 0.9525], ["O", "4c", 0.1997, 0.9244, 0.6181], ["O", "4c", 0.1992, 0.3426, 0.8296], ["O", "4c", 0.2295, 0.7376, 0.3308], ["O", "4c", 0.232, 0.2197, 0.3066]], "relaxed_in": "r²SCAN", "starting_structure": "a guess, made by putting other elements into another crystal's structure, and relaxing or resizing it with learned potentials"}, "ground_state": {"method": "r²SCAN", "program": "our DFT code", "energy_above_hull_meV_per_atom": 0, "magnetic_order": "none"}, "notes_on_the_results": {"notes": ["Charges from +3 to −1 were calculated, in a supercell of 110 atoms whose images lie 10.1 Å apart. There, at one mean-value k-point, away from Γ, VASP relaxed 19 defect structures with PBEsol, and then, with r²SCAN, the best at each charge that the defect held. A relaxation stops, often at its first step in the second functional, once it is predicted to gain under 4 meV more in the first or 8 meV in the second, and that gain is counted. One that runs out of steps may have up to 50 meV left. The size correction (after Kumagai and Oba) uses a static permittivity of 22 to 47 by axis. Of three sites it is on the one that is lowest at a charge of −1, by 0.12 and 0.13 eV in PBEsol. Its other charges were started only there, and on another site its levels may differ. Of the seven sites that Bi has, only three were calculated.", "VASP then ran HSE06 on six of the defect's structures and on the perfect cell, with the atoms held. Those are the states that were stable in r²SCAN or might become so, and the hybrid hasn't tested any other charge. The valence-band top is the perfect cell's highest level, moved by r²SCAN's step from its k-point to the true top, and the gap of 3.9 eV is HSE06's by our DFT code. These values leave out spin–orbit coupling, which narrows the ground state's gap by 0.38 eV.", "As the Fermi level rises through the gap, the defect's charge goes from +3 to +2, then −1. (+3/+2) lies 0.36 eV above the valence-band top and 3.50 eV below the conduction-band bottom. (+2/−1) lies 1.06 eV above the valence-band top and 2.80 eV below the conduction-band bottom. It takes more than one electron at once (negative U), and there the charge +1 lies 0.05 eV higher and 0 lies 0.41 eV higher.", "Counting from the valence-band top, the study from r²SCAN's energies, in the same gap, has (+3/+2) at 0.66 eV; (+2/−1) at 1.01 eV.", "At a charge of −1, it has 5 O at 2.22 to 2.70 Å, where Bi had 5 O at 2.09 to 2.64 Å. At a charge of +2, with one unpaired electron and 92% of the atoms' spin on two O, it has 6 O at 2.30 to 2.71 Å, where Bi had 5 O at 2.09 to 2.64 Å, and lies 0.7 Å off the site, and one O atom has moved 1.3 Å off its site, and two O have formed a bond of 1.37 Å. At a charge of +3, with two unpaired electrons and 63% of the atoms' spin on two O, it has 5 O at 2.27 to 2.68 Å, where Bi had 5 O at 2.09 to 2.64 Å (of which 1 O is now 3.01 Å away), and lies 0.7 Å off the site, and one O atom has moved 1.8 Å off its site, and two O have formed a bond of 1.32 Å.", "At a charge of +3, HSE06 leaves a force of 2.1 eV/Å, net of any in the perfect cell, on an atom, so that state might gain up to some tenths of an eV by relaxing.", "In r²SCAN another spin lay about as low at a charge of +3. The hybrid wasn't run with that spin, so such a charge may be more stable than it seems here.", "The remaining notes are on the crystal's structure and ground state.", "The ground state's band edges weren't searched for again with spin–orbit coupling, so its gap with that may be too wide.", "Without spin–orbit coupling, a wide gap in r²SCAN of an oxide of Bi is typically within about 10% of the measured edge of absorption."]}, "run_times": {"this_property": ["Our DFT code, r²SCAN single point (55 atoms, 60 k-points): 39 s on 16 vCPUs (AMD EPYC).", "Our DFT code, HSE06 single point with band energies (55 atoms, 15 k-points, bands at 3 k-points): 7.6 min on 32 vCPUs (AMD EPYC).", "Our DFT code, r²SCAN single point with band energies (55 atoms, 25 k-points, bands at 4 k-points): 28 s on 16 vCPUs (AMD EPYC).", "Our DFT code, r²SCAN DFPT Γ-point phonons, permittivity and Born charges with their ground state (55 atoms, 15 k-points, further k-points of its own for the field's response): 10 min on 16 vCPUs (AMD EPYC).", "Our DFT code, r²SCAN DFPT Γ-point phonons with their ground state (55 atoms, 60 k-points): 51 min on 16 vCPUs (AMD EPYC).", "pydefect, finite-size charge corrections, 35 runs: 2 to 9 s each on 4 vCPUs, summing to 2.0 min.", "Its runs, timed or not, include those on the perfect crystal, and the semilocal search for the defect's structures."]}}